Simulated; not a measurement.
{"material": "amorphous C₈₀B₁₅Si₅ at 2.995 g/cm³", "nominal_atomic_percent": {"B": 15.0, "C": 80.0, "Si": 5.0}, "how_its_cells_were_made": "Learned potentials (NEPs) cooled 6 melts of about 100 atoms (starting temperature 4600 to 5100 K) at 11 to 660 K/ps, at the stated density. Of several coolings of each, the amorphous one of lowest energy was annealed by the learned potential PET-MAD. The amorphous ones were 6 from NEP89. VASP, in r²SCAN+rVV10 without spin, then relaxed each glass's atoms at 0 K. Springs hindered gas molecules from forming while it was hot. The density is an input. So fast a quench leaves far more dangling bonds than a real film has, and the composition may really crystallise or unmix.", "cell": "Number 6 of 6. One cell's values scatter about the glass's.", "atoms_in_the_cell": {"B": 14, "C": 78, "Si": 5}, "structure": {"method": "A learned potential's quench, last relaxed in r²SCAN+rVV10 by our DFT code.", "cubic_cell_side_angstrom": 8.799, "positions_angstrom": {"B": [[1.71, 3.37, 8.4], [6.92, 5.42, 0.03], [4.11, 3.16, 7.13], [7.46, 3.7, 0.2], [3.45, 7.47, 6.6], [6.29, 1.22, 8.64], [6.9, 4.44, 1.72], [2.02, 6.58, 4.33], [1.98, 8.66, 8.42], [4.23, 6.55, 4.22], [0.04, 0.43, 4.62], [7.92, 0.01, 2.48], [2.39, 4.16, 5.95], [5.81, 8.36, 8.04]], "C": [[2.16, 1.66, 6.57], [6.86, 2.29, 6.67], [2.61, 7.11, 7.86], [4.5, 8.46, 1.72], [6.6, 7.31, 1.32], [7.87, 0.63, 8.69], [4.74, 6.33, 0.51], [3.09, 7.53, 5.05], [0.99, 1.65, 1.54], [1.92, 0.93, 2.61], [7.6, 7.01, 0.37], [7.56, 3.01, 1.73], [6.3, 6.55, 2.52], [0.22, 3.17, 6.66], [1.87, 8.11, 2.19], [8.59, 7.97, 3.6], [7.4, 7.97, 8.0], [3.25, 6.68, 0.4], [8.25, 2.09, 6.87], [4.98, 7.78, 6.81], [1.01, 8.14, 0.9], [1.78, 5.0, 4.78], [5.0, 5.74, 1.98], [4.37, 0.73, 3.98], [3.52, 1.65, 7.35], [3.04, 2.95, 1.55], [3.86, 3.79, 5.7], [4.6, 5.14, 5.16], [7.52, 5.3, 4.18], [0.44, 8.49, 6.1], [0.2, 6.73, 0.82], [6.34, 1.42, 5.58], [2.89, 5.3, 2.15], [8.75, 1.09, 7.64], [3.75, 6.3, 2.7], [5.37, 5.4, 8.3], [0.94, 4.35, 1.83], [7.53, 5.6, 2.71], [8.21, 4.86, 8.1], [0.55, 7.01, 6.4], [2.32, 4.04, 2.45], [1.21, 0.55, 7.2], [2.1, 2.22, 0.54], [0.22, 2.98, 2.21], [6.64, 0.78, 3.06], [0.91, 2.72, 3.59], [3.32, 1.72, 2.34], [4.63, 3.32, 0.94], [0.23, 5.96, 2.2], [7.18, 1.03, 4.54], [3.07, 1.09, 8.79], [5.45, 3.09, 3.2], [0.62, 5.66, 8.5], [5.66, 7.34, 3.74], [3.29, 7.53, 1.84], [2.61, 5.5, 0.88], [5.32, 4.2, 2.01], [6.35, 2.13, 2.31], [1.32, 6.53, 7.53], [2.04, 3.68, 3.89], [7.99, 7.69, 6.62], [6.3, 3.3, 7.83], [5.39, 7.76, 0.69], [4.12, 1.01, 1.24], [1.49, 4.69, 0.39], [5.37, 1.9, 1.04], [4.9, 3.87, 8.3], [1.63, 3.12, 6.84], [6.78, 3.79, 6.45], [1.27, 1.38, 4.04], [8.18, 4.37, 6.67], [8.78, 0.47, 1.16], [1.01, 7.11, 3.16], [5.31, 8.71, 3.15], [3.2, 2.8, 4.58], [4.19, 2.18, 3.57], [2.44, 1.49, 5.07], [3.35, 0.25, 4.78]], "Si": [[0.1, 5.38, 5.31], [6.11, 4.21, 4.69], [4.81, 0.67, 6.32], [7.21, 7.27, 4.78], [5.24, 6.04, 6.6]]}}, "density": {"method": "It's an input.", "g_per_cm3": 2.99}, "pressure": {"method": "The static pressure at that density, in r²SCAN+rVV10 by our DFT code.", "known_error": "It was within 1.5 GPa of VASP's in 19 films. It depends on the quench, and isn't a prediction of a deposited film's stress.", "gpa": -1.9}, "thermal_conductivity": {"method": "Calculated by the harmonic theory of Allen and Feldman, in r²SCAN+rVV10 without spin, by our plane-wave PAW DFT code. That relaxed the cell's atoms again at its volume, to 0.003 eV/Å, and found its force constants by perturbation theory, at 500 eV and the k-point (¼, ¼, ¼). They were interpolated to 4×4×4 wavevectors, with the long-ranged forces of the Born charges. A mode's diffusivity sums its couplings to the others by the heat flux, and we gave that sum's delta function a Gaussian's standard deviation of 2.8 meV, which is four spacings of the lower half of the modes. The modes have Bose–Einstein statistics, and the structure is frozen at every temperature. Anharmonicity, the long free paths of sound waves, any electrons' heat and a film's interfaces are left out.", "known_error": "It failed its check, and can read far too low. For 17 films of silicon nitride, silicon and carbon at room temperature, it gave a median 0.7 of the measured value, and 0.4 to 1.0 for eight in ten. It told them apart no better than one constant does. Hydrogenated silicon came out at a third of the measured value, and a bulk diamond-like carbon at under a tenth. Three carbon films read 0.8 to 1.5 at room temperature, and 0.4 to 0.9 at 100 K.", "cautions": ["Some of these results are doubtful; see the notes after them."], "at_300_k_w_per_m_k": 1.81, "along_x_y_and_z_at_300_k_w_per_m_k": [1.89, 1.78, 1.75], "by_temperature_w_per_m_k": {"100 K": 0.429, "150 K": 0.807, "200 K": 1.19, "250 K": 1.52, "300 K": 1.81, "400 K": 2.22, "500 K": 2.48, "600 K": 2.66}, "notes_on_the_results": {"cautions": ["In this cell, halving or doubling the Gaussian changes the value at 300 K by 14%.", "In this cell, halving or doubling the Gaussian changes the value at 100 K by 42%."]}}, "dielectric_response": {"method": "Perturbation theory in r²SCAN+rVV10 by our DFT code, on a shifted 2×2×2 mesh, with the ions' part from the harmonic modes at Γ. One soft mode can dominate that part in a cell.", "known_error": "These weren't checked against measurements, and defect levels in a quenched cell's gap can inflate them. In 16 cells the electronic constant was a median 7% above that of a method in VASP, and the static one 11%. In this cell, the program warned that the k-points may be too few for this response.", "electronic_dielectric_constant": 10.4, "static_dielectric_constant": 12.9, "mean_born_charges_e": {"B": 1.1, "C": -0.39, "Si": 2.96}}, "run_times": ["r²SCAN+rVV10 relaxation, perturbation theory with a field and Allen–Feldman sums in our DFT code (97 atoms): 394 s on 16 vCPUs (AMD EPYC)."]}